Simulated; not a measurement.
{"formula": "Ca3SnTe4", "space_group": "P4/mmm", "property": "infrared spectrum", "method": {"name": "r²SCAN+rVV10, from the harmonic vibrations at Γ and the Born charges, with the response to a field in r²SCAN", "program": "dft", "known_error": "In our tests of r²SCAN on 200 measured infrared and Raman lines of 41 crystals, half of the frequencies were within 1.6% and nine in ten within 7%, soft ones worst, but no intensity was compared with a measurement."}, "notes": ["By symmetry, the optical modes are 2A1g + 2Eg, seen in Raman spectra alone; and 5A2u + 5Eu, seen in infrared spectra alone.", "Only a few kinds of bond are examined in naming a mode's motion, so it may also stretch others.", "The lines are at their harmonic, transverse frequencies. Stability away from Γ wasn't calculated. Intensities are areas, averaged over directions and for a mole of the formula as it's written. A relative one has the largest as 100, and is null where symmetry forbids the line. Brackets give the direction of the field that is absorbed. Only the main shares of the kinetic energy are given.", "The values leave out spin–orbit coupling.", "The remaining notes are on the crystal's structure and ground state.", "Without spin–orbit coupling, a narrow gap in r²SCAN+rVV10 of a compound of Sb, Te, Hg or Tl can be too wide as well as too narrow.", "With spin–orbit coupling a gap in r²SCAN+rVV10 is usually too narrow, so it needn't be nearer the real one than the gap without."], "caution": "Some of these results are doubtful; see the notes after them.", "structure": {"cell": {"a": 4.486, "c": 12.738}, "sites": [["Ca", "1a", 0, 0, 0], ["Ca", "2h", 0.5, 0.5, 0.2498], ["Sn", "1b", 0, 0, 0.5], ["Te", "1c", 0.5, 0.5, 0], ["Te", "1d", 0.5, 0.5, 0.5], ["Te", "2g", 0, 0, 0.2499]], "relaxed_in": "r²SCAN+rVV10", "starting_structure": "a calculated one, made by putting other elements into a structure from the Materials Project or the Crystallography Open Database and relaxing it with the learned potential PET-OMat"}, "values": {"infrared_active_lines": 10, "strongest_line_cm-1": 12, "its_intensity_km_per_mol": 1450, "total_intensity_km_per_mol": 3363, "highest_polar_longitudinal_frequency_cm-1": 210, "lines": [{"frequency_cm-1": 12, "symmetry": "Eu (⊥ c)", "relative_intensity": 100, "raman_active": false, "kinetic_energy": "Sn 67%, Te 32%"}, {"frequency_cm-1": 37, "symmetry": "Eu (⊥ c)", "relative_intensity": 3, "raman_active": false, "kinetic_energy": "Te 74%, Sn 17%"}, {"frequency_cm-1": 42, "symmetry": "Eg", "relative_intensity": null, "raman_active": true, "kinetic_energy": "Te 78%, Ca 22%"}, {"frequency_cm-1": 54, "symmetry": "Eu (⊥ c)", "relative_intensity": 3, "raman_active": false, "kinetic_energy": "Te 80%, Ca 20%"}, {"frequency_cm-1": 69, "symmetry": "A2u (∥ c)", "relative_intensity": 7, "raman_active": false, "kinetic_energy": "Sn 58%, Te 34%"}, {"frequency_cm-1": 82, "symmetry": "A2u (∥ c)", "relative_intensity": 6, "raman_active": false, "kinetic_energy": "Te 85%"}, {"frequency_cm-1": 104, "symmetry": "A1g", "relative_intensity": null, "raman_active": true, "kinetic_energy": "Te 95%"}, {"frequency_cm-1": 114, "symmetry": "A2u (∥ c)", "relative_intensity": 8, "raman_active": false, "kinetic_energy": "Te 81%, Sn 15%"}, {"frequency_cm-1": 165, "symmetry": "Eu (⊥ c)", "relative_intensity": 64, "raman_active": false, "kinetic_energy": "Ca 76%, Te 24%", "motion": "stretches Ca–Te"}, {"frequency_cm-1": 166, "symmetry": "A2u (∥ c)", "relative_intensity": 36, "raman_active": false, "kinetic_energy": "Ca 80%, Te 18%", "motion": "stretches Ca–Te"}, {"frequency_cm-1": 167, "symmetry": "Eg", "relative_intensity": null, "raman_active": true, "kinetic_energy": "Ca 78%, Te 22%", "motion": "stretches Ca–Te"}, {"frequency_cm-1": 168, "symmetry": "Eu (⊥ c)", "relative_intensity": 6, "raman_active": false, "kinetic_energy": "Ca 78%, Te 22%", "motion": "stretches Ca–Te"}, {"frequency_cm-1": 171, "symmetry": "A2u (∥ c)", "relative_intensity": 0, "raman_active": false, "kinetic_energy": "Ca 84%", "motion": "stretches Ca–Te"}, {"frequency_cm-1": 178, "symmetry": "A1g", "relative_intensity": null, "raman_active": true, "kinetic_energy": "Ca 95%", "motion": "stretches Ca–Te"}]}, "ground_state": {"method": "r²SCAN+rVV10", "program": "dft", "energy_above_hull_meV_per_atom": 12, "magnetic_order": "none"}, "notes_on_the_results": {"notes": ["The Born charges, as means over directions and each element's atoms, are 2.32 for Ca, 6.01 for Sn and −3.24 for Te. A line's dipole needn't follow from the mean Born charges, since their principal values run from 3.78 to 7.12 for Sn and from −6.91 to −1.82 for Te.", "The polar mode at 12 cm⁻¹ is so soft that a small error in the forces would move it far.", "The lowest vibration at Γ, at 12 cm⁻¹, is too near zero to tell whether the crystal would distort."]}, "run_times": {"this_property": ["r²SCAN+rVV10 finite-difference Γ-point phonons with their ground state, 2 runs (8 atoms): 89 s (144 k-points) and 3.9 min (588 k-points) on 16 vCPUs (Intel Xeon).", "r²SCAN DFPT permittivity and Born charges with their ground state (8 atoms, 144 k-points, 400-point k-mesh for the density and further k-points of its own for the field's response): 49 s on 16 vCPUs (AMD EPYC).", "Together these used 1.7 vCPU-hours."]}}